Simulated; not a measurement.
{"formula": "RbDyGe2I8", "space_group": "P-1", "property": "point defect", "of": {"defect": "I vacancy", "site_is_one_of": [["I", "2i", 0.1506, 0.2947, 0.3718], ["I", "2i", 0.2468, 0.7612, 0.3484], ["I", "2i", 0.2549, 0.4053, 0.9446], ["I", "2i", 0.3618, 0.9481, 0.7735]]}, "method": {"name": "r²SCAN+rVV10 supercell at one k-point, searched from several starting structures in PBEsol, corrected for its size, and set against HSE06's band edges", "program": "VASP 6.6.1, with our DFT code for the band edges and the permittivity, and pydefect 0.10.1 for the correction", "known_error": "Seven anion vacancies' levels were 0.6 eV from measured ones on average; formation energies were 0.5 eV off for Schottky and Frenkel pairs, nearly all in halides, and a like calculation of neutral oxygen vacancies was 0.8 eV off."}, "notes": ["Only the nearest neighbours are listed, so longer bonds may be left out.", "The remaining notes are on the crystal's structure and ground state.", "Dy is calculated as trivalent, with its 4f electrons held in the core, so their moment and levels are left out. Its PAW file is pslibrary's, regenerated with an added f projector that was set by agreement with VASP.", "The gap in r²SCAN+rVV10 is usually too narrow, but the 4f levels that are left out, above all Pr's and Tb's, can really lie inside a wide gap, and make the real one narrower still."], "caution": "Some of these results are doubtful; see the notes after them.", "values": {"stable_charges": null, "transition_levels": null, "formation_energy_with_fermi_level_at_valence_band_top_eV": null, "formation_energy_with_fermi_level_in_mid_gap_eV": null}, "structure": {"cell": {"a": 6.964, "b": 8.122, "c": 8.874, "alpha": 87.23, "beta": 101.97, "gamma": 82.06}, "sites": [["Rb", "1a", 0, 0, 0], ["Dy", "1b", 0, 0, 0.5], ["Ge", "2i", 0.4719, 0.3861, 0.2354], ["I", "2i", 0.1506, 0.2947, 0.3718], ["I", "2i", 0.2468, 0.7612, 0.3484], ["I", "2i", 0.2549, 0.4053, 0.9446], ["I", "2i", 0.3618, 0.9481, 0.7735]], "relaxed_in": "r²SCAN+rVV10", "starting_structure": "a calculated one from the Alexandria database"}, "ground_state": {"method": "r²SCAN+rVV10", "program": "our DFT code", "energy_above_hull_meV_per_atom": 84, "magnetic_order_without_4f_moments": "none"}, "notes_on_the_results": {"notes": ["Charges from +1 to −1 were calculated, in a supercell of 48 atoms whose images lie 12.0 Å apart. There, at one mean-value k-point, away from Γ, VASP relaxed eleven defect structures with PBEsol, and then, with r²SCAN+rVV10, the best at each charge that the defect held. A relaxation stops, often at its first step in the second functional, once it is predicted to gain under 4 meV more in the first or 8 meV in the second, and that gain is counted. One that runs out of steps may have up to 50 meV left. The size correction (after Kumagai and Oba) uses a static permittivity taken as 11 to 65 by axis. In our DFT code's perturbation theory with r²SCAN a polar vibration is too near zero in frequency to fix the permittivity, and that vibration is taken as real and very soft. Of the four sites that I has, only three were calculated.", "The band edges are HSE06's, by our DFT code, 2.9 eV apart. Aligned by the mean electrostatic potential, HSE06's valence-band top lies 0.28 eV below r²SCAN+rVV10's, and its conduction-band bottom 0.22 eV above r²SCAN+rVV10's, whose gap is 2.39 eV with the supercell's settings. Spin–orbit coupling is left out, and may narrow that gap by up to a few tenths of an eV. The 4f electrons of Dy are held in the core, so any band edge, level or trapping that they would bring is left out. Unless it is said below, a deep level stays put while those edges move, so its depth changes by that edge's shift.", "The defect's levels aren't settled, since at a charge of −1 the whole cell rearranged. Started from the same rearrangement, the perfect supercell gains nothing that matters in PBEsol, so the rearrangement is the defect's own, and reaches too far for this cell.", "The study goes on without counting those runs of the defect, so none of the numbers below is settled. As the Fermi level rises through the gap, the defect's charge goes from +1 to 0, then −1. (+1/0) lies 1.88 eV above the valence-band top and 1.01 eV below the conduction-band bottom: its electron traps itself on and around one Ge (one with 4 I neighbours). That comes from the closed shell's own orbital, counted from the band edge, which avoids the self-interaction that spreads such a carrier. This level moves with that edge, so HSE06's shift is no part of its depth. (0/−1) isn't settled: it comes out 2.58 eV above the valence-band top and 0.30 eV below the conduction-band bottom, but would move towards the trapped electron's level by as much as that one is too deep. The crossing (+1/−1) doesn't depend on that, and lies 2.23 eV above the valence-band top. A missing state could only deepen the donor level.", "At a charge of +1, one Ge atom nearby moves 1.4 Å away from the site, and then has 4 I at 2.76 to 3.09 Å, while one other Ge atom moves 0.7 Å towards the site. At a charge of −1, one Ge atom nearby moves 1.9 Å away from the site, and then has 3 I at 2.81 to 3.07 Å and 1 Dy at 2.96 Å. At a charge of 0 the defect has the trapped electron. 32% of its orbital is on one Ge, with 29% on one Dy and 18% in all on two I nearby. The Ge's 4 bonds to I, of 2.76 to 3.09 Å, change by between −0.28 and +0.67 Å. The Ge moves 0.50 Å relative to those neighbours. Of the atoms that hold it, one Dy and one Ge close from 3.73 to 3.07 Å. Farther out, one Rb at 7.21 Å moves most, by 1.19 Å inwards.", "Formation energy, not settled: 0.55 eV with the Fermi level in mid-gap (−0.89 eV at the valence-band top and 0.68 eV at the conduction-band bottom), with a chemical potential, counted from the element at 0 K, of −0.46 eV for I, in equilibrium with elemental Ge and solid GeI₂ from the Materials Project. By these energies the crystal can't form from I₂ at 1000 K and 1 bar (−1.06 eV for I), so, of the growths that its competing phases allow, the one that needs the least of that gas is taken, whether or not it is the best. Where the energy is below zero, the defect would form until it had moved the Fermi level. The competing phases have Dy only as trivalent, so a real phase with another valence could raise the defect's least cost. These energies put the crystal 84 meV per atom above its competing phases of other formulas, so it is taken as level with them, which narrows the chemical potentials' range or fixes them.", "At a charge of 0 the defect can capture a hole from the valence-band top, which frees 1.88 eV. Its luminescence isn't settled, since its levels aren't, so these numbers are only for information. The atoms then move, by 19.1 amu^½ Å in mass-weighted distance, and give 0.97 eV to phonons, so the emission peaks at 0.91 eV. Of that relaxation, 0.27 eV is the correction for the cell's size, mostly for the ions' polarisation beyond it. The motion and its forces are only those within the cell. By the forces that set off that motion, the phonons' mean energy is 13 meV, and so the Huang–Rhys factor is 73. That makes the band 0.27 eV wide at half its height in the cold, and 0.53 eV at 300 K. The two states' parabolas cross 0.21 eV up, which is the classical barrier to capture without light. Any error in HSE06's gap passes into these energies.", "At a charge of 0 and −1 at least one starting structure didn't settle, or rearranged the whole cell, and is left out. It didn't settle on every site, so a lower one may have been missed.", "These further numbers aren't settled. Another state at a charge of −1 isn't counted, since the whole cell rearranged. If it is counted, then by r²SCAN+rVV10's own states, at +1, 0 and −1, without the trapped one, (+1/−1) lies 1.22 eV below the conduction-band bottom.", "The remaining notes are on the crystal's structure and ground state.", "The crystal's relaxation moved far from the starting structure."]}, "run_times": {"this_property": ["Our DFT code, r²SCAN single point (12 atoms, 24 k-points): 25 s on 4 vCPUs (Intel Xeon).", "Our DFT code, r²SCAN single point (12 atoms, 90 k-points): 20 s on 16 vCPUs (Intel Xeon).", "Our DFT code, r²SCAN single point with band energies, 2 runs (12 atoms, 24 k-points): 17 s (bands at 59 k-points) and 21 s (bands at 93 k-points) on 16 vCPUs (Intel Xeon).", "Our DFT code, r²SCAN single point with band energies (12 atoms, 45 k-points, bands at 4 k-points): 35 s on 4 vCPUs (Intel Xeon).", "Our DFT code, HSE06 single point with band energies (12 atoms, 24 k-points, bands at 3 k-points): 2.5 min on 32 vCPUs (Intel Xeon).", "Our DFT code, r²SCAN DFPT Γ-point phonons, permittivity and Born charges with their ground state (12 atoms, 36 k-points, 288-point k-mesh for the field's response in a reduced basis): 12 min on 16 vCPUs (AMD EPYC).", "pydefect, finite-size charge corrections, 16 runs: 2 to 7 s each on 4 vCPUs, summing to 59 s.", "Its runs, timed or not, include those on the perfect crystal, and any on an element, but not those behind its hull of competing phases."]}}